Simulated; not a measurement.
{"film": "amorphous In–Ga–Zn oxide (In:Ga:Zn = 3:2:1)", "defect": "one H in an oxygen vacancy", "method": "Plane-wave PAW DFT in VASP 6.6.1, with the potentials In_d, Ga_d_GW, Zn, O and H, at 450 eV, in a periodic amorphous cell of about 72 metal atoms, made self-consistent at the one k-point (¼, ¼, ¼). Each run begins with a rough one in PBEsol, which in a charged cell gives a BRMIX warning, as it starts from neutral atoms. Every run is a single point at a structure that r²SCAN relaxed in our DFT code, in a cell that a learned potential had quenched. A defect's structure is a minimum from a search about one site. It needn't be the lowest there, nor its charge the stable one. The cell has one defect for about 100 O, and a uniform background cancels any charge. Its O are matched to the perfect film's by the least movement, which also names any vacant site, and a distance from the defect is from the nearest of that site and its H. r²SCAN and LAK are meta-GGAs, and HSE06 is a screened hybrid. A quadrupole coupling, as NMR sees it, is C_Q = eQV_zz/h, where V_zz is the largest principal value in size of the electric field gradient at the nucleus, with the atoms at rest and no spin. η is that tensor's asymmetry, from 0 to 1, and near 1 the sign of C_Q means little. Q is 2.85783 for ²H, −25.58 for ¹⁷O, 772 for ¹¹⁵In, 107 for ⁷¹Ga and 122 for ⁶⁷Zn, in mb (Pyykkö, Mol. Phys. 116, 1328, 2018), the last good to 8%. The cores are frozen, so their polarisation is left out. The atoms described are any H, any hydroxyl's O, the nearest metal to any H on metal and, where electrons are trapped, the nearby metal or pair of metals whose spheres gain most s electrons in r²SCAN. Beside an H, those must also match the metals that hold the electrons in our DFT code. If that leaves no O or no metal, the most changed one is added, which is that within 4 Å whose 1s level the defect moves most, up or down. In, Ga and Zn count as bonded to O within 2.65, 2.35 and 2.5 Å, and to H within 2.45, 2.2 and 2.25, and H to O within 1.3.", "film's_making": "The film is modelled by 8 cubic, periodic and stoichiometric cells of 174 atoms, with no surface and no hydrogen of their own. A learned potential cooled each from a melt, at 10 K/ps from 1,900 to 700 K, at no pressure. r²SCAN relaxed the cells to zero pressure, though a cube keeps a shear stress of about 1 GPa, and aged them: it put a vacancy (neutral, and +2) or a proton at each O, or a hydride beside each metal atom, relaxed, undid that and relaxed again, and kept any form that was over 0.04 eV lower with no O–O or metal–metal bond. A wider search can still find lower ones. A sputtered or ALD film isn't made so, and its structure may differ.", "known_errors": "Against PySCF's r²SCAN with all electrons in 11 small molecules, the gradients at In, Ga and Zn were on average 10 to 12% too small with the usual potentials, and 2 to 4% with semicore ones, which free the next s and p shells. With either they were about 4% too small at O, and 3% too large at H. In four cells of amorphous InGaZnO₄, semicore potentials raised In's by 10%, Ga's by 9% and Zn's by 4%. No value here is corrected for that. In five defects' cells with the usual potentials, a cutoff of 600 eV or four k-points moved an element's in r²SCAN by under 1% on average. No larger cell was tried, and no second code has repeated a film.", "lab_check": "Against seven measured couplings of Zn, Ga and O in crystalline oxides and hydroxides, r²SCAN's median miss was 20%, which misses our bar of 15%, LAK's 20% and HSE06's 18%. r²SCAN's were 20 to 26% too small at three Ga, 43% at the one Zn, and up to 17% too large at three O. With semicore potentials, which we tried afterwards, its median miss was 18%. We found none at In or H, or in a film.", "series": "Quadrupole couplings: single H atoms in oxygen vacancies in amorphous In–Ga–Zn oxide (In:Ga:Zn = 3:2:1)", "cell": {"name": "cell 8, site 126", "atoms_with_no_defect": "In36 Ga24 Zn12 O102", "side_Å": 13.08, "film's_density_g/cm³": 6.15}, "charge": "−1", "hydrogen_is": "H on metal", "metals_about_the_vacant_site_in_the_perfect_film": "InGaZn", "atoms_within_4_Å_of_the_defect_or_described_below,_by_their_numbers_in_this_cell,_xyz_in_Å": "the vacant site: 0.06 -0.78 0.12; H 173: 0.00 0.00 0.00; Zn 68: 0.62 1.33 -0.79; Ga 50: -0.97 0.35 1.40; In 15: 0.92 -2.42 0.18; In 5: -1.80 -2.09 -0.90; O 131: 0.80 1.44 1.88; O 74: 1.85 -1.27 1.81; O 93: -2.39 -0.83 0.87; O 135: -1.75 1.79 0.60; O 171: 2.59 0.91 -0.29; Ga 36: 2.37 0.48 1.48; O 147: -0.86 -2.46 2.39; O 118: 0.11 1.72 -2.57; O 151: 2.85 -2.04 -0.98; O 75: -1.05 -0.89 -2.96; O 170: -0.98 0.19 3.26; In 11: -3.44 0.78 -0.28; O 141: 1.30 3.25 -0.65; In 27: 0.75 -1.54 3.58; Ga 56: 0.20 0.30 -3.66; O 80: 1.79 -0.46 -3.24; In 2: 0.67 3.56 1.29; Ga 49: -2.80 -2.60 2.04; O 120: 1.22 -4.07 1.85; O 97: 1.21 -4.33 -0.99; In 19: 3.41 -0.05 -2.02", "about_this_form": ["A wider search in r²SCAN has since found a lower form at this site and charge.", "In r²SCAN this form's highest filled level lies over the conduction edge or within 0.3 eV of it, so in a larger cell the band may take its electrons.", "The perfect film here is a lower form of the cell, to which the search for this defect led.", "Its H is bonded as at charge +1, and metals nearby trap the two further electrons. Except in Ga-rich films with no In, such forms nearly always lie over their site's form at +1 in HSE06, even with the Fermi level at the conduction edge.", "The film doesn't go back once this defect is undone, so its changes include a lasting rearrangement."], "nuclei": [{"nucleus": "²H of atom 173", "is": "an H on metal", "neighbours_(and_how_many_O_each_metal_has)": "Zn at 1.66 Å (3 O), Ga at 1.74 Å (4 O); nearest O at 2.50 and 2.58 Å", "C_Q_MHz": {"r²SCAN": 0.051, "LAK": 0.052, "HSE06": 0.053}, "η": {"r²SCAN": 0.6, "LAK": 0.6, "HSE06": 0.58}}, {"nucleus": "¹⁷O of atom 141", "is": "the most changed O within 4 Å", "neighbours_(and_how_many_O_each_metal_has)": "Zn at 2.04 Å (4 O), Zn at 2.05 Å (3 O), In at 2.06 Å (6 O), In at 2.13 Å (6 O)", "from_the_defect_Å": 3.56, "in_the_perfect_film": "Zn at 1.95 Å (4 O), In at 2.03 Å (6 O), In at 2.06 Å (6 O)", "moved_from_there_Å": 0.51, "in_the_perfect_film_in_r²SCAN": {"C_Q_MHz": 4.73, "η": 0.68}, "C_Q_MHz": {"r²SCAN": 3.37, "LAK": 3.19, "HSE06": 3.47}, "η": {"r²SCAN": 0.73, "LAK": 0.75, "HSE06": 0.75}}, {"nucleus": "⁶⁷Zn of atom 68", "is": "the nearest metal to an H on metal", "neighbours": "O at 1.90, 2.05 and 2.08 Å; H at 1.66 Å; nearest metal Zn at 2.81 Å", "from_the_defect_Å": 1.66, "in_the_perfect_film": "O at 1.89, 1.91, 2.19 and 2.28 Å; nearest metal Ga at 2.92 Å", "moved_from_there_Å": 0.5, "in_the_perfect_film_in_r²SCAN": {"C_Q_MHz": -32.4, "η": 0.39}, "C_Q_MHz": {"r²SCAN": 29.5, "LAK": 30.1, "HSE06": 30.1}, "η": {"r²SCAN": 0.46, "LAK": 0.46, "HSE06": 0.49}}, {"nucleus": "¹¹⁵In of atom 15", "is": "a metal with a share of the trapped electrons", "neighbours": "O at 2.20, 2.26, 2.28 and 2.36 Å; nearest metal In at 2.95 Å", "from_the_defect_Å": 1.86, "in_the_perfect_film": "O at 2.05, 2.16, 2.18, 2.21, 2.21 and 2.63 Å; nearest metal Ga at 3.11 Å", "moved_from_there_Å": 0.47, "s_electrons_gained_in_r²SCAN": 0.18, "in_the_perfect_film_in_r²SCAN": {"C_Q_MHz": -175, "η": 0.81}, "C_Q_MHz": {"r²SCAN": -220, "LAK": -238, "HSE06": -236}, "η": {"r²SCAN": 1.0, "LAK": 0.91, "HSE06": 0.96}}, {"nucleus": "¹¹⁵In of atom 5", "is": "a metal with a share of the trapped electrons", "neighbours": "O at 2.19, 2.20, 2.25, 2.33 and 2.50 Å; nearest metal In at 2.95 Å", "from_the_defect_Å": 2.49, "in_the_perfect_film": "O at 2.11, 2.11, 2.12, 2.13 and 2.27 Å; nearest metal Ga at 2.92 Å", "moved_from_there_Å": 1.79, "s_electrons_gained_in_r²SCAN": 0.08, "in_the_perfect_film_in_r²SCAN": {"C_Q_MHz": 124, "η": 0.65}, "C_Q_MHz": {"r²SCAN": 163, "LAK": 170, "HSE06": 175}, "η": {"r²SCAN": 0.79, "LAK": 0.68, "HSE06": 0.73}}], "other_atoms_within_4_Å": {"columns": "the atom (and its neighbours), its distance from the defect in Å, C_Q in MHz in the perfect film in r²SCAN, the same here in r²SCAN, LAK and HSE06, and η here in r²SCAN", "rows": ["Ga 50 (4 O and 1 H, was 5 O) 1.74 13.7 -13.3 -13.4 -13.7 0.79", "O 131 (In2Ga2, was In2Ga) 2.50 3.66 -1.81 -1.76 -1.88 0.17", "O 74 (In2Ga, was In3Ga) 2.51 -1.61 2.73 2.51 2.87 0.32", "O 93 (In2Ga2, was InGa2) 2.56 5.67 1.54 1.52 1.65 0.81", "O 135 (In2Ga, was In2GaZn) 2.58 2.11 2.28 2.00 2.51 0.73", "O 171 (In2GaZn) 2.76 -2.59 -3.01 -2.86 -3.13 0.59", "Ga 36 (4 O) 2.84 -18.6 -15.7 -15.7 -16.4 0.96", "O 147 (InGa2, was In2Ga2) 2.97 4.20 4.14 3.99 4.36 0.64", "O 118 (GaZn2) 3.10 5.24 4.13 3.87 4.25 0.39", "O 151 (In2Ga2) 3.25 -2.46 -2.29 -2.15 -2.44 0.91", "O 75 (In2Ga2, was InGa2) 3.26 3.97 2.32 2.22 2.37 0.41", "O 170 (In2Ga2) 3.41 3.49 -3.51 -3.33 -3.62 0.66", "In 11 (6 O) 3.54 -119 -108 -107 -113 0.53", "In 27 (6 O) 3.61 -97 159 158 167 0.38", "Ga 56 (4 O) 3.67 -18.7 -15.7 -15.8 -16.6 0.37", "O 80 (InGa2) 3.73 5.13 5.18 4.72 5.44 0.18", "In 2 (6 O) 3.85 253 -216 -215 -229 0.78", "Ga 49 (5 O) 3.89 17.6 -22.2 -22.4 -22.8 0.31", "O 120 (In3Ga) 3.89 2.34 -2.12 -1.94 -2.24 0.17", "O 97 (In2Ga2) 3.90 2.79 -3.04 -3.03 -3.12 0.83", "In 19 (6 O) 3.97 -198 -210 -209 -219 0.99"]}, "run_times": ["r²SCAN ground state, with core levels and field gradients, in VASP, 2 runs (174 atoms): 708 to 725 s each on 16 vCPUs (AMD EPYC).", "LAK ground state, with core levels and field gradients, in VASP (174 atoms): 923 s on 16 vCPUs (AMD EPYC).", "HSE06 ground state, with core levels and field gradients, in VASP (174 atoms): 3,547 s on 16 vCPUs (Intel Xeon)."]}